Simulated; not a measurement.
{"film": "amorphous InGaZnO₄ of low density (5.53 g/cm³)", "defect": "one added H", "series": "Added H atoms in amorphous InGaZnO₄ of low density (5.53 g/cm³), from site to site", "method": "Plane-wave PAW DFT in our DFT code, at the one k-point (¼, ¼, ¼) and at the film's own fixed lattice. r²SCAN found the structures, with the middle of a smooth cutoff at 330 eV in the searches and then at 540 eV. HSE06, DD-PBE0 and HISS are single points at those structures, at 510 eV. DD-PBE0 has 1/ε∞ = 0.292 of exact exchange, by the film's calculated ε∞, and HISS is a double range-separated hybrid. An even number of electrons was relaxed without spin, and then tested for a lower magnetic state in r²SCAN, but in the hybrids only at saddles with a narrow gap. \"HSE06, relaxed\" is no single point, but has each structure converged again in HSE06. At each charge DFT relaxed starting structures about the site, and for a full shell that stayed there a learned potential proposed more. The lowest form at the site was taken, which needn't be the lowest in the cell. Where hops were searched, it then settled, step by step, into any lower minimum that it reaches with its electrons kept, either over less than 0.2 eV or, if that minimum is no hop away, by a way no higher than its lowest hop. Values are for the settled form unless they say otherwise. H was searched throughout one sphere, of radius 3.5 Å about an O, so its forms lie at different places. At +1 it's a hydroxyl. At −1 it was searched as H⁻ on metal, and separately as a hydroxyl beside two electrons that metals trap within 4.2 Å of the H, and a level takes the lower of those in each method unless it says otherwise. That second search mostly began by drawing two metals together as the O between them made way. It had no learned potential, hops or settling, so how fast its form arises is unknown, and charge 0 wasn't started from it. A formation energy has the Fermi level at the conduction edge, counts O from ½O₂ and H from ½H₂ at rest, and has Kumagai and Oba's correction for a charge's images. A level (q/q′) is the Fermi level at which those charges tie. Levels are counted from the same method's conduction edge in the perfect cell, with its atoms at rest, so a negative one is in the gap and a positive one in the band. That edge is at Γ, from a 2×2×2 mesh. Electrons that spread over more than a quarter of the atoms are the band's, and give no value. Atoms' shares and charges, lengths and harmonic wavenumbers are r²SCAN's. A free energy adds the ideal gas and three modes for each atom that comes or goes, and no other change in the film's vibrations or edges. To see whether the glass itself had relaxed, each full shell's form was undone, with any missing O put back in the best of up to 25 holes. A form one hop away wasn't, and may include such a gain. It's the end of one of the lowest few hops, and others may end lower. In, Ga and Zn count as bonded to O within 2.65, 2.35 and 2.5 Å, and to H within 2.45, 2.2 and 2.25. A bond to O is broken or made if it passes that by 0.15 Å on both sides. Coordinates are in Å from the O, the vacant site, the H or the middle of two H.", "film's_making": "The film is modelled by 8 cubic, periodic and stoichiometric cells of 168 atoms, with no surface and no hydrogen of their own. A learned potential cooled each from a melt, at 10 K/ps from 1,900 to 700 K, in a swollen box that it then released, which left it less dense, with wider voids. r²SCAN relaxed the cells to zero pressure, though a cube keeps a shear stress of about 1 GPa, and aged them: it put a vacancy (neutral, and +2) or a proton at each O, or a hydride beside each metal atom, relaxed, undid that and relaxed again, and kept any form that was over 0.04 eV lower with no O–O or metal–metal bond. A wider search can still find lower ones. A sputtered or ALD film isn't made so, and its structure may differ.", "known_errors": "At 34 sites r²SCAN's search was repeated with twice the effort and another seed. Of their 60 forms, 49 kept their energy within 0.05 eV. Seven came out lower, by up to 0.4 eV (about 30% of r²SCAN's gap), and four higher, by up to 0.75. Forms in five compositions were relaxed again in cells eight times as large, in r²SCAN at the lower cutoff and with no new search. Some bare vacancies then gave their electrons to the band, and fell by 0.4 to 1.5 eV (30% of r²SCAN's gap or more), so the small cell can hold forms that a film wouldn't. They were all three neutral ones whose filled level lay within 0.3 eV of the conduction edge, three of 13 from there to 0.7, and seven of nine at +1 within 0.6, but none of 13 deeper forms. With electrons kept at the defect, 39 levels moved by 0.05 eV (root mean square; 4% of that gap), and 81 formation energies by 0.06, but 20 others, in which more than five atoms move over 0.5 Å, by 0.18 (15%). At the same structures, 16 r²SCAN levels differed in VASP by 0.04 eV, and 40 formation energies by 0.07 (root mean squares; 3 and 5% of the gap). From each method's conduction edge, 29 levels lay on average 0.57 eV higher in r²SCAN than in the RPA with G₀W₀'s edge, and 0.40 higher in HSE06 (19 and 14% of G₀W₀'s gap). DD-PBE0's and HISS's differed from the RPA's by 2 and 5% of it (root mean squares), though their gaps are 17% wider. Those tests were made before the hydroxyl was searched at −1. With about twice the starts its energy stayed within 0.05 eV at 17 of 24 sites, fell at six, by up to 0.3 eV (about 25% of r²SCAN's gap), and rose at one, by 0.4. A site then also starts from the whole cell's other minima, which lowered about one in eight, by a median of 0.3 eV and up to 1.2. Others may be missed by as much. In cells eight times as large, 20 forms with two electrons trapped beside one H were relaxed again too. Five of the nine whose filled level lay over r²SCAN's conduction edge or within 0.3 eV of it gave them to the band, but none of 11 deeper ones. With their electrons kept, their levels moved by 0.05 eV (root mean square; 3% of r²SCAN's gap). With the hydroxyl, 13 r²SCAN levels differed in VASP by 0.02 eV (2% of the gap), and 11 lay on average 0.57 eV over the RPA's, HSE06's 0.36 over, DD-PBE0's 0.04 under and HISS's 0.06 over (19, 12, 1 and 2% of G₀W₀'s gap). The correction for images puts its whole charge at the H, which by a model of two point charges lowers its level by about 0.02 eV.", "lab_check": "We found no measured thermodynamic level or formation energy of this defect in an amorphous film, so those and their trends with composition are unchecked. r²SCAN and HSE06 make H a shallow donor in crystalline ZnO, In₂O₃ and β-Ga₂O₃, as H or muonium is observed to be, while DD-PBE0 and HISS put its (+1/−1) level 0.3 eV under β-Ga₂O₃'s conduction edge. In dense amorphous InGaZnO₄ each method makes the lowest H⁺ stabler than the lowest H⁻ up to the conduction edge, in all eight cells, and in HSE06 no neutral atom was stable at any of 58 sites, as measured carriers and muons imply. A hydroxyl beside two trapped electrons, which was searched after that check, is stabler than the cell's lowest H⁺ at the edge in one of them in DD-PBE0 and HISS, and in none in r²SCAN or HSE06. With no bar set, H⁻'s filled level there (at the 50 or so sites where it stood out from the valence band) was on average 27% shallower in HSE06 than a measured state that grows with H but may be OH's, and 3 to 6% deeper in HISS and DD-PBE0. Five of hydrogen's harmonic wavenumbers in crystalline ZnO and In₂O₃ were 5.3% from measured ones in r²SCAN (root mean square, with the stretches' anharmonicity taken out), which just misses our bar of 5%. HSE06's gap of amorphous InGaZnO₄ is 21% under measured ones, and DD-PBE0's and HISS's are 8 to 9% over.", "cell": {"atoms": "In24 Ga24 Zn24 O96", "side_Å": 13.11, "film's_density_g/cm³": 5.53}, "site": "cell 1, site 111, an O that was chosen at random, apart from its cell's others", "cell's_gap_eV": {"r²SCAN": 1.36, "HSE06": 2.53, "DD-PBE0": 3.64, "HISS": 3.42, "HSE06, relaxed": 2.61}, "calculated_static_permittivity_in_the_correction": 11.0, "charges": [{"charge": "+1", "starting_structures": "56, of which 10 went to another place or bonding", "hydrogen_is": "a hydroxyl", "hydrogen": [{"nearest_O_Å": 0.98, "next_O_Å": 1.93, "between_those_O_Å": 2.86, "nearest_O's_metals": "Ga at 1.87 Å (4 O), In at 2.22 Å (6 O)", "Bader_charge_e": 0.62}], "from_the_chosen_site_Å": 1.16, "film's_change": {"furthest_move": "Ga by 0.54 Å", "move_over_0.5_Å": "1 Ga", "bonds_broken": "1 Ga–O", "bonds_made": "1 Ga–O"}, "atoms_within_3.5_Å_xyz": "H 0.00 0.00 0.00; O 0.76 -0.27 -0.56; O -1.43 1.08 0.69; Ga 1.47 -1.91 0.00; O 0.54 -2.02 1.60; In 0.23 -0.09 -2.71; Ga -0.39 2.58 1.04; O 1.43 2.24 0.90; Zn -2.19 1.53 -1.08; O -1.82 -0.03 -2.26; Ga 2.11 1.84 -0.79; O 1.04 1.80 -2.27; Ga -2.65 0.33 1.90; O 0.69 -3.23 -1.02", "H's_wavenumbers_cm⁻¹": [3448, 1051, 804], "formation_energy_eV": {"r²SCAN": -0.93, "HSE06": -0.73, "DD-PBE0": -0.28, "HISS": -0.4, "HSE06, relaxed": -0.69}, "of_which_the_images'_correction_in_r²SCAN_eV": 0.12, "to_add_for_a_free_energy_eV": {"for its H, against 0.05 bar of H₂": {"100 °C": 0.45, "250 °C": 0.57}}}, {"charge": "0", "searched_without": "any start from the hydroxyl beside trapped electrons, which with one electron may be a form too, and the lowest", "starting_structures": "2, of which 1 trapped their charge elsewhere in the film and 1 gave electrons to the conduction band", "no_form": "r²SCAN found none here, and the hybrids weren't tried."}, {"charge": "−1", "searched_as": "H⁻ on metal", "starting_structures": "45, of which 13 went to another place or bonding and 9 gave electrons to the conduction band", "hydrogen_is": "H on metal", "hydrogen": [{"nearest_O_Å": 2.479, "its_metals": "Ga at 1.67 Å (4 O), Ga at 1.97 Å (4 O)", "Bader_charge_e": -0.48}], "from_the_chosen_site_Å": 3.48, "film's_change": {"furthest_move": "O by 1.10 Å", "move_over_0.5_Å": "5 O and 1 Ga", "bonds_broken": "2 In–O and 1 Zn–O", "bonds_made": "3 Zn–O"}, "atoms_within_3.5_Å_xyz": "H 0.00 0.00 0.00; Ga 0.50 -1.55 0.37; Ga -1.16 1.57 0.23; O -2.18 0.62 -1.00; O 2.32 -1.12 0.06; O 0.12 -1.39 2.21; O -0.89 1.38 2.05; O -0.60 -2.40 -0.97; O -0.14 2.71 -0.84; Zn -2.25 -1.32 -1.17; Ga 0.38 0.33 2.84; O 2.40 0.97 -2.15; O 2.09 0.91 2.47; Ga 3.12 -0.17 1.42; Ga 3.02 -0.66 -1.59", "H's_wavenumbers_cm⁻¹": [1540, 803, 769], "highest_filled_Kohn–Sham_level_with_over_8%_on_H,_where_near_or_over_the_valence_edge_eV": {"r²SCAN": -1.26, "HSE06": -2.16, "DD-PBE0": -3.23, "HISS": -2.95, "HSE06, relaxed": -2.18}, "formation_energy_eV": {"r²SCAN": 1.21, "HSE06": 1.05, "DD-PBE0": 0.6, "HISS": 0.81, "HSE06, relaxed": 1.02}, "of_which_the_images'_correction_in_r²SCAN_eV": 0.13, "a_lower_form_one_hop_away": {"hop": "H moves among the metals", "barrier_in_r²SCAN_eV": 0.57, "formation_energy_eV": {"r²SCAN": 0.85, "HSE06": 0.69, "DD-PBE0": 0.24, "HISS": 0.36, "HSE06, relaxed": 0.66}}}, {"charge": "−1", "searched_as": "a hydroxyl beside two trapped electrons", "starting_structures": "93, of which 29 gave electrons to the conduction band, 5 trapped their charge elsewhere in the film and 14 went to another place or bonding", "hydrogen_is": "a hydroxyl", "hydrogen": [{"nearest_O_Å": 0.968, "next_O_Å": 2.86, "between_those_O_Å": 2.99, "nearest_O's_metals": "Ga at 1.93 Å (4 O), Zn at 2.03 Å (5 O)", "Bader_charge_e": 0.59}], "trapped_electrons": {"of_the_highest_filled_level": "In with 3 O has 21% (and gains 0.79 e), Zn with 4 O has 9% (and gains 0.14 e)", "closest_of_those_metals": "In–Zn at 2.86 Å, against 3.10 in the perfect film"}, "from_the_chosen_site_Å": 3.32, "film's_change": {"furthest_move": "O by 2.48 Å", "move_over_0.5_Å": "12 O, 2 Ga and 2 In", "bonds_broken": "3 In–O, 4 Ga–O and 1 Zn–O", "bonds_made": "3 In–O, 1 Ga–O and 3 Zn–O"}, "atoms_within_3.5_Å_xyz": "H 0.00 0.00 0.00; O -0.70 -0.06 0.67; Ga 0.06 -0.68 2.32; Zn -1.79 1.65 0.49; O 1.79 -1.13 1.93; O -1.48 1.86 -1.71; O 1.86 0.55 -2.33; O -2.21 -1.17 -1.82; In -1.80 -2.53 0.27; O 1.48 1.89 2.19; O -0.85 -2.31 2.16; Ga -1.97 0.41 -2.70; O -0.76 3.36 0.38", "H's_wavenumbers_cm⁻¹": [3721, 902, 618], "trapped_electrons'_Kohn–Sham_level_eV": {"r²SCAN": -0.41, "HSE06": -1.01, "DD-PBE0": -1.96, "HISS": -1.48, "HSE06, relaxed": -1.14}, "formation_energy_eV": {"r²SCAN": 0.48, "HSE06": 0.2, "DD-PBE0": -0.22, "HISS": -0.01, "HSE06, relaxed": 0.17}, "of_which_the_images'_correction_in_r²SCAN_eV": 0.04, "relaxed_at_+1,_in_r²SCAN_at_the_lower_cutoff": {"over_the_form_given_at_+1_eV": 1.38, "film's_furthest_atom_from_its_first_place_Å": 2.08}}], "level_(+1/−1)_from_the_conduction_edge_eV": {"r²SCAN": 0.7, "HSE06": 0.47, "DD-PBE0": 0.03, "HISS": 0.19, "HSE06, relaxed": 0.43}, "that_level_with_each_form_at_−1_eV": {"searched as H⁻ on metal": {"r²SCAN": 1.07, "HSE06": 0.89, "DD-PBE0": 0.44, "HISS": 0.6, "HSE06, relaxed": 0.86}, "searched as a hydroxyl beside two trapped electrons": {"r²SCAN": 0.7, "HSE06": 0.47, "DD-PBE0": 0.03, "HISS": 0.19, "HSE06, relaxed": 0.43}}, "that_level_with_the_lower_forms_one_hop_away_eV": {"r²SCAN": 0.7, "HSE06": 0.47, "DD-PBE0": 0.03, "HISS": 0.19, "HSE06, relaxed": 0.43}, "stable_charge_at_the_conduction_edge,_before_any_hop": {"r²SCAN": "+1", "HSE06": "+1", "DD-PBE0": "+1", "HISS": "+1", "HSE06, relaxed": "+1"}, "those_methods_agree_on_it": true, "repeats": [{"method": "Exact exchange with RPA correlation in our DFT code, on r²SCAN's orbitals, with a screening cutoff of 200 eV and at the same k-point and structures. The program warns of so coarse a mesh, but in one InGaZnO₄ cell a 2×2×2 one moved a level and two barriers by under 0.01 eV (about 1% of a barrier). The gap and the edge are G₀W₀'s, on r²SCAN, with a 2×2×2 mesh and a screening cutoff of 100 eV, and the images' correction is r²SCAN's.", "cell's_gap_eV": 3.04, "level_(+1/−1)_with_the_first_form_at_−1,_from_the_conduction_edge_eV": 0.41}], "notes": ["In the first form at −1, the film doesn't go back once the defect is undone, but in r²SCAN stays 0.18 eV over where it began.", "In the second form at −1, the film doesn't go back once the defect is undone, but in r²SCAN stays 1.12 eV over where it began."], "note_on_the_runs": "A run of rough relaxations has up to four, with the time of all and the steps of the longest.", "run_times": ["rough r²SCAN relaxations of a search, in our DFT code, 33 runs (168 to 169 atoms): 42 to 529 s each on 8 vCPUs (AMD EPYC).", "relaxations with a learned potential, and not DFT, 2 runs (169 atoms): 8 s each on one shared H100.", "r²SCAN relaxation and single point, in our DFT code, 5 runs (168 to 169 atoms): 195 to 244 s each on 8 vCPUs (AMD EPYC).", "single points in HSE06, DD-PBE0, HISS, with the search for lower states, in our DFT code, 3 runs (168 to 169 atoms): 39 to 56 s each on one H200.", "HSE06 relaxation and single point, in our DFT code, 3 runs (168 to 169 atoms): 20 to 29 s each on one H200.", "r²SCAN force constants by finite differences, in our DFT code, 3 runs (169 atoms): 260 to 1,141 s each on 8 vCPUs (AMD EPYC, Intel Xeon).", "the molecule H₂ in each method, in our DFT code (2 atoms): 53 s on one H200.", "rough r²SCAN relaxations of a search, in our DFT code, 26 runs (168 to 169 atoms): 144 to 2,508 s each on 4 vCPUs (AMD EPYC, Intel Xeon).", "single points in HSE06, DD-PBE0, HISS, with the search for lower states, in our DFT code (169 atoms): 44 s on one H100.", "HSE06 relaxation and single point, in our DFT code (169 atoms): 29 s on one H100.", "single point with r²SCAN, then GW, in our DFT code (168 atoms): 42 s on one H200.", "single point with r²SCAN, then the RPA, in our DFT code, 2 runs (169 atoms): 98 to 100 s each on one H200.", "r²SCAN relaxation and single point, in our DFT code (168 atoms): 12 s on one H200.", "single points in r²SCAN, HSE06, DD-PBE0, HISS, with the search for lower states, in our DFT code (168 atoms): 120 s on one H200.", "single points in HSE06, with the search for lower states, in our DFT code (168 atoms): 39 s on one H200."]}